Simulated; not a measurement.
{"formula": "MgGa2SiAs4", "space_group": "I-42m", "property": "effective masses", "method": {"name": "r²SCAN without spin–orbit coupling or phonons, as the bare bands' conductivity masses, averaged over each edge's carriers at 300 K", "program": "The DFT code and BoltzTraP2 26.3.1", "known_error": "In our tests against HSE06 with spin–orbit coupling, r²SCAN's mean masses were 8% off for the electrons of 12 semiconductors and 13% off for the holes of nine, which were mostly too light."}, "notes": ["A carrier's mass is the harmonic mean over directions.", "The distance to the next band is the least at one k-point, among the states within 0.1 eV of the edge.", "The remaining notes are on the crystal's structure and ground state.", "The gap in r²SCAN is typically 20 to 30% too narrow, by our tests."], "structure": {"cell": {"a": 5.769, "c": 11.111}, "sites": [["Mg", "2a", 0, 0, 0], ["Ga", "4d", 0, 0.5, 0.25], ["Si", "2b", 0, 0, 0.5], ["As", "8i", 0.234, 0.234, 0.3751]], "relaxed_in": "r²SCAN", "starting_structure": "a calculated one from the Alexandria database"}, "values": {"electron_mass_mₑ": 0.13, "electron_masses_by_direction_mₑ": {"in the ab plane": 0.12, "along c": 0.15}, "electron_density_of_states_mass_mₑ": 0.16, "effective_density_of_conduction_states_at_300_K_per_cm3": 1.5e+18, "conduction_bottom_at": "Γ", "distance_to_the_next_conduction_band_eV": 0.47, "hole_mass_mₑ": 0.44, "hole_masses_by_direction_mₑ": {"in the ab plane": 0.48, "along c": 0.38}, "hole_density_of_states_mass_mₑ": 0.6, "effective_density_of_valence_states_at_300_K_per_cm3": 1.2e+19, "valence_top_at": "Γ", "distance_to_the_next_valence_band_eV": 0.03}, "ground_state": {"method": "r²SCAN", "program": "dft", "energy_above_hull_meV_per_atom": 14, "magnetic_order": "none"}, "run_times": {"this_property": ["r²SCAN single point with band energies (8 atoms, 75 k-points, bands at 38 k-points): 21 s on 4 vCPUs (AMD EPYC).", "r²SCAN single point with band energies, 5 runs (8 atoms, 75 k-points): from 9 s (bands at 179 k-points) to 21 s (bands at 253 k-points) on 16 vCPUs (AMD EPYC), summing to 70 s.", "BoltzTraP2, band interpolation and Boltzmann transport (8 atoms, 4 bands, 688 irreducible k-points): 14 s on 4 vCPUs (AMD EPYC).", "Together these used 21 vCPU-minutes."]}}